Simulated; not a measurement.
{"formula": "YS", "space_group": "Fm-3m", "property": "sound speeds, the Debye temperature, and rough estimates of the thermal conductivity", "method": {"name": "Christoffel's equation for sound, starting from the crystal as relaxed in revTPSS", "program": "VASP 6.6.1", "run_in": "revTPSS", "by_quantity": ["Debye temperature, longitudinal speed of sound, transverse speed of sound: revTPSS, from the elastic constants"], "in_general": "The elastic constants, from strained cells in the ground state's own method, give the speeds and the Debye temperature. Cahill's model gives the conductivity of a glass, and Slack's formula a rough one for the crystal, with no scattering calculated and the anharmonicity guessed from Poisson's ratio. In our test on 51 measured crystals, with r²SCAN's elastic constants, Slack's was typically off by a factor of 2.6, either way. The ground state's own program gives the stresses. Our own scripts fit the elastic constants to them, and apply the published formulas."}, "structure": {"cell": {"a": 5.514}, "sites": [["Y", "4a", 0, 0, 0], ["S", "4b", 0.5, 0.5, 0.5]], "relaxed_in": "revTPSS", "starting_structure": "a measured one from the Crystallography Open Database"}, "values": {"longitudinal_sound_speed_of_a_polycrystal_in_km/s": 5.78, "shear_sound_speed_of_a_polycrystal_in_km/s": 3.11, "Debye_mean_of_the_sound_speeds_in_km/s": 3.22, "highest_sound_speed_in_any_direction_in_km/s": 7.22, "lowest_sound_speed_in_any_direction_in_km/s": 2.18, "acoustic_impedance_of_a_polycrystal_in_MRayl": 27.7, "Debye_temperature_from_the_elastic_constants_in_K": 348, "least_lattice_thermal_conductivity_at_300_K_by_Cahill's_model_in_W/(m_K)": 0.79, "lattice_thermal_conductivity_at_300_K_by_Slack's_formula_in_W/(m_K)": null}, "notes_on_the_results": {"notes": ["Sound, from the elastic constants by VASP's revTPSS: in a polycrystal 5.78 km/s lengthwise and 3.11 in shear, from a bulk modulus of 98.3 GPa, a shear modulus of 46.3 GPa and a density of 4.79 g/cm³. Its acoustic impedance is 27.7 MRayl.", "The three waves' speeds in km/s are 7.22, 2.18 and 2.18 along a. Over all directions they range from 2.18 to 7.22.", "Debye temperature: 348 K, from a mean speed of 3.22 km/s, which is over the single crystal's directions and weights the slowest waves most.", "Cahill's model gives 0.79 W/(m K) at 300 K for the conductivity that its lattice would have as a glass, which is roughly the least that it could have.", "In revTPSS it is a metal, whose electrons carry and scatter heat, so Slack's estimate is left out."]}, "run_times": {"this_calculation": ["The learned potential PET-OMat, finite-difference Hessian to precondition DFT's relaxation, 2 runs (2 atoms): 1 s each on 4 vCPUs (AMD EPYC).", "VASP, revTPSS relaxation in a fixed cell for the elastic constants, 2 runs (2 atoms, 21×21×21 k-mesh, 1 step): 3.5 to 3.6 min each on 16 vCPUs (AMD EPYC).", "Together these used 1.9 vCPU-hours."]}}